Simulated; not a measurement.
{"formula": "Ca2(CO3)F2", "space_group": "Pbcn", "property": "refractive index and optical absorption", "method": {"name": "r²SCAN by independent particles, moved to HSE06's gap, without excitons, local fields, phonons or spin–orbit coupling", "program": "dft", "known_error": "In our tests on 54 crystals with direct gaps over 1.2 eV, it missed the refractive index measured below the gap by 3% on average, while Abbe numbers were about a quarter too high, and absorption near the edge was often only half the measured."}, "notes": ["The onsets share the error of HSE06's gap. In our tests on 19 crystals other than halides to which it gave over 6 eV, HSE06 missed the measured gap, mostly an edge of absorption, by 0.65 eV on average, and was usually too narrow.", "The remaining notes are on the crystal's structure and ground state.", "The gap in r²SCAN is typically 20 to 30% too narrow, by our tests."], "structure": {"cell": {"a": 7.618, "b": 7.537, "c": 6.494}, "sites": [["Ca", "8d", 0.1759, 0.1613, 0.0344], ["C", "4c", 0, 0.5281, 0.25], ["O", "4c", 0, 0.6998, 0.25], ["O", "8d", 0.1329, 0.4446, 0.1785], ["F", "8d", 0.1199, 0.1211, 0.3979]], "relaxed_in": "r²SCAN", "starting_structure": "a measured one from the Crystallography Open Database"}, "values": {"refractive_index_at_long_wavelengths": 1.6, "electronic_permittivity": 2.56, "refractive_index_at_589_nm": 1.61, "refractive_index_at_589_nm_by_polarisation": {"along a": 1.63, "along b": 1.65, "along c": 1.55}, "birefringence_at_long_wavelengths": 0.09, "birefringence_at_589_nm": 0.094, "abbe_number": 75, "onset_of_direct_absorption_at_1_per_μm_eV": 7.44, "onset_above_band_gap_eV": 0.05, "onset_of_direct_absorption_at_10_per_μm_eV": 8.46, "direct_absorption_at_589_nm_per_μm": 0, "efficiency_of_an_ideal_solar_cell_0.5_μm_thick_by_direct_absorption_percent": 0.0}, "measured": ["Measured: refractive index 1.593 (brenkite, at 589 nm, greatest principal value).", "Measured: refractive index 1.525 (brenkite, at 589 nm, least principal value).", "Measured: refractive index 1.59 (brenkite, at 589 nm, middle principal value)."], "ground_state": {"method": "r²SCAN", "program": "dft", "energy_above_hull_meV_per_atom": 10, "magnetic_order": "none"}, "notes_on_the_results": {"notes": ["Every transition is moved up by 1.38 eV, which makes the least direct gap 7.42 eV, as in HSE06. The band gap in HSE06 is 7.39 eV, and without phonons nothing is absorbed between the two.", "The transition across r²SCAN's least direct gap, at Γ, is forbidden or nearly so: its Kane energy 2|p|²/m is under 0.01 eV. The first transition at that point whose mean Kane energy is 1 eV or more lies 1.03 eV higher.", "Some polarisation reaches 1 per μm at 7.42 eV, and at 8.25 eV all of them do, a spread of 0.83 eV. By axis, it is first reached at 7.42 eV along a, 7.54 eV along b and 8.25 eV along c.", "Up to 14 eV, the mean ε₂, smoothed, has peaks of 3.0 at 8.8 eV and 3.1 at 12.5 eV."]}, "run_times": {"this_property": ["HSE06 single point with band energies (32 atoms, 3×3×3 k-mesh, bands at 2 k-points): 27 s on 16 vCPUs (AMD EPYC).", "r²SCAN single point with independent-particle optics, 2 runs (32 atoms, 48 k-points): 32 s (1 k-point for the optics, 101 empty bands) and 12 min (131 empty bands) on 4 vCPUs (AMD EPYC).", "Together these used 59 vCPU-minutes."]}}